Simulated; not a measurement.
{"formula": "Ga2Al4O9", "space_group": "P-3c1", "property": "surface energy and band edges", "of": {"face": "(0 0 0 1)", "terminations": ["Ga, with 3 O at 0.83 Å beneath it as cut", "Al, with 3 O at 0.84 Å and Al at 1.69 Å beneath it as cut"]}, "method": {"name": "r²SCAN on a slab, with HSE06 for the band edges that are marked so", "program": "dft", "known_error": "In our tests on ten faces, ionisation energies were on average 0.4 eV off in HSE06 and 0.8 in r²SCAN, and up to 1.1 and 1.7 too low (MgO), and seven faces' affinities 0.3 and 0.4 eV off on average, and up to 0.9 and 1.2; the surface energy is untested."}, "notes": ["The band edges are the crystal's own, and leave out the face's states in the gap, which either side may hold.", "The cut breaks 14.8 Al–O (1.99 Å) and 14.8 Ga–O (2.06 Å) bonds per nm², for the two new faces together.", "The slab's two sides differ, so its energy and stress are their means, and any pair of numbers is in the order of the terminations.", "The slab is bare and stoichiometric. A learned potential (PET-OMat) chose its cut and starting positions, from which r²SCAN relaxed it, with its middle held. A reconstruction may have been missed.", "The remaining notes are on the crystal's structure and ground state.", "The gap in r²SCAN is typically 20 to 30% too narrow, by our tests."], "values": {"mean_surface_energy_J_per_m2": 1.52, "ionisation_energy_eV": [6.67, 6.77], "electron_affinity_eV": [1.1, 1.21], "ionisation_energy_hse06_eV": [7.35, 7.52], "electron_affinity_hse06_eV": [0.73, 0.9], "empty_surface_states_below_conduction_bottom_eV": 0.93, "mean_tensile_surface_stress_averaged_over_directions_N_per_m": -3.4, "outer_atoms_move_out_from_slab_middle_A": [{"Ga": -0.63}, {"Al": -0.72}]}, "structure": {"cell": {"a": 4.835, "c": 13.152}, "sites": [["Ga", "4c", 0, 0, 0.1448], ["Al", "4d", "1/3", "2/3", 0.018], ["Al", "4d", "1/3", "2/3", 0.3142], ["O", "6f", 0.3159, 0, 0.25], ["O", "12g", 0.0275, 0.3713, 0.918]], "relaxed_in": "r²SCAN", "starting_structure": "a calculated one from the Alexandria database", "slab": {"atoms": 60, "thickness_A": 26.3, "surface_cell": {"a": 4.83, "b": 4.83, "gamma": 120.0}}}, "ground_state": {"method": "r²SCAN", "program": "dft", "energy_above_hull_meV_per_atom": 14, "magnetic_order": "none"}, "run_times": {"this_property": ["The learned potential PET-OMat, first guess at the structure, which DFT may not use (30 atoms): 12 s on 4 vCPUs (AMD EPYC).", "The learned potential PET-OMat, screening and relaxations of candidate slabs, 4 runs: from 75 s (at most 128 atoms, 1 face) to 7.8 min (at most 200 atoms, 4 faces) on 16 vCPUs, summing to 17 min.", "r²SCAN single point, 4 runs: from 5 s (30 atoms, 50 k-points) to 59 s (60 atoms, 25 k-points, cell with vacuum) on 4 vCPUs, summing to 1.9 min.", "r²SCAN relaxation in a fixed cell, 2 runs (16 k-points, cell with vacuum): 22 s (30 atoms, 5 steps) and 60 s (60 atoms, 7 steps) on 4 vCPUs.", "r²SCAN single point with band energies, 3 runs (cell with vacuum): from 25 s (60 atoms, 25 k-points, bands at 14 k-points) to 2.5 min (150 atoms, 10 k-points, bands at 22 k-points) on 16 vCPUs (AMD EPYC), summing to 4.4 min.", "HSE06 single point with band energies (30 atoms, 36 k-points, bands at 1 k-point): 22 s on 16 vCPUs (AMD EPYC).", "r²SCAN single point with band energies (30 atoms, 36 k-points, bands at 1 k-point): 5 s on 4 vCPUs (AMD EPYC 9R45).", "r²SCAN single point, 3 runs (30 atoms): from 13 s (9 k-points, cell with vacuum) to 21 s (60 k-points) on 4 vCPUs, summing to 48 s.", "r²SCAN single point, 6 runs (cell with vacuum): from 13 s (90 atoms, 3 k-points) to 58 s (150 atoms, 10 k-points) on 16 vCPUs (AMD EPYC), summing to 3.0 min.", "HSE06 single point, 3 runs (cell with vacuum): from 24 s (30 atoms, 9 k-points) to 83 s (90 atoms, 3 k-points) on 16 vCPUs (AMD EPYC), summing to 2.8 min.", "r²SCAN relaxation in a fixed cell, 4 runs (8 k-points, cell with vacuum): from 36 s (90 atoms, 6 steps) to 1.7 min (150 atoms, 7 steps) on 16 vCPUs (AMD EPYC), summing to 4.0 min.", "Together these used 8.7 vCPU-hours.", "These runs were for 3 cuts of its faces together."]}}